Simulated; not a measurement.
{"formula": "CaCu2O2", "space_group": "I4_1/amd", "property": "orbital make-up of the electronic states", "method": {"name": "r²SCAN, with Löwdin's projections of the states", "program": "our DFT code", "known_error": "In our tests on 61 crystals, our DFT code and VASP agreed within 0.05 eV on a centre and 1 point on a share nine times in ten, but another choice of orbitals often changes a share by 10 to 60% of itself, and typically moves a centre by 0.1 eV, or by 0.3 for an early metal's d and 0.7 for a metal's p."}, "notes": ["Our DFT code projects the states on free atoms' orbitals, made orthogonal by Löwdin's method, and our own script averages over energy, so counts and shares are approximate.", "A shell's centre is the mean energy of the middle 80% of its filled states, over all its element's atoms, and its marks are the means around their 10% and 90% points. Its count includes its share of the bonds, so a formally empty shell has one too.", "What a shell has below the lowest energy that is counted, as in the 2s bands of N, O and F, is left out, so its count can be short.", "Energies are from the valence-band top, and states are counted down to −12 eV. A shell may have gaps between its marks, so its centre is a mean and needn't be a level. Weight in a distant band can pull a mark far out, and the centre too.", "The shares of the highest filled and the lowest empty state are means over any states that are degenerate with them. Those within 0.3 eV can differ, since a flatter band nearby can outweigh that state.", "The empty d shell of Ca is projected on for the shares, and not for the counts.", "The d shell of Ca is wide enough to take in part of the neighbours' states, so its weight in the filled states can be too high.", "The remaining notes are on the crystal's structure and ground state.", "r²SCAN binds monovalent Cu in oxides too weakly against divalent Cu and the metal, by about 0.1 eV for each Cu atom in our test against measurement. So it makes Cu₂O unstable against CuO and Cu, though the real one is stable.", "r²SCAN puts Cu's and Ag's filled d levels too high, so such a compound's gap is typically 0.8 to 1.5 eV too narrow, and can close."], "caution": "Some of these results are doubtful; see the notes after them.", "values": {"filled_shells": {"Cu 3d": {"electrons_per_atom": 9.6, "centre_eV": -1.96, "lower_mark_eV": -4.2, "upper_mark_eV": -0.8}, "O 2p": {"electrons_per_atom": 5.3, "centre_eV": -4.47, "lower_mark_eV": -6.1, "upper_mark_eV": -1.2}}, "shares_within_0.3_eV_of_the_valence_band_top_percent": {"Cu 3d": 67, "O 2p": 19, "Ca 3d": 2, "the rest": 12}, "shares_within_0.3_eV_of_the_conduction_band_bottom_percent": {"O 2p": 7, "Cu 3d": 5, "Ca 3d": 4, "the rest": 85}, "shares_of_the_highest_filled_state_percent": {"Cu 3d": 68, "O 2p": 23, "Ca 3d": 1, "the rest": 8}, "shares_of_the_lowest_empty_state_percent": {"O 2p": 4, "Ca 3d": 3, "the rest": 93}}, "structure": {"origin_choice": 2, "cell": {"a": 5.247, "c": 9.484}, "sites": [["Ca", "4a", 0, 0.75, 0.125], ["Cu", "8d", 0, 0, 0.5], ["O", "8e", 0, 0.25, 0.1141]], "relaxed_in": "r²SCAN", "starting_structure": "a calculated one from the Materials Project"}, "ground_state": {"method": "r²SCAN", "program": "our DFT code", "energy_above_hull_meV_per_atom": 71, "magnetic_order": "none"}, "notes_on_the_results": {"notes": ["The rest of the states lies in shells that aren't named, such as most elements' outer s, or in no orbital, as between the atoms. At the conduction-band bottom it is so large that the named shells are a poor description. Most metals' empty p shells aren't projected on, so their neighbours' counts and shares take in part of that weight."]}, "run_times": {"this_property": ["Our DFT code, r²SCAN single point with density of states, 2 runs (10 atoms, 6×6×6 k-mesh, 12×12×12 k-mesh for the density of states): 9 to 10 s each on 16 vCPUs (AMD EPYC).", "Of these, the runs added for the analysis of the shells (methods run: r²SCAN) used 2.7 vCPU-minutes.", "Of these, the runs added for the analysis of the band edges (methods run: r²SCAN) used 2.4 vCPU-minutes.", "A calculation may also rest on runs that weren't added for it."]}}